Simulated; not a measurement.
{"formula": "Y2Au4InGa3", "space_group": "P-4m2", "property": "relaxed structure and formation energy", "method": {"name": "r²SCAN", "program": "our DFT code", "known_error": "On alloys and other crystals with few anions or none in our tests, it missed measured formation enthalpies by 0.05 eV per atom and volumes by 1.5% on average. Its competing phases and elements may have used any of our builds. Put on one zero, their energies agreed within 0.13 meV per atom in nine of ten, but about one magnetic run in fifty ended in another state."}, "notes": ["A learned potential took the relaxation's first steps, and DFT finished it. No distortion of lower symmetry was looked for, except any that an order of spins or orbitals brings, so the crystal may be unstable against one.", "The values with spin–orbit coupling rest on a further run, with no atom moved. All the others leave it out. In our tests on six compounds, our DFT code and VASP differed by 0.01 eV per atom on average in the coupling's effect on the formation energy.", "The hull is built from a list of measured and predicted phases of these elements, in the same method. Most of those were relaxed by a learned potential and then loosely by DFT, which in a few left the potential's cell as it was.", "In our tests the cohesive energies of 22 transition metals missed by 0.4 eV per atom on average, and a compound carries its elements' errors in proportion.", "The states at the Fermi level are averaged over about 0.1 eV.", "A label such as Au1 counts that element's sites, in the structure's order.", "The formation energy is relative to hcp Y (ferromagnetic in r²SCAN, unlike the real metal; the moments lower that metal by about 40 meV per Y atom), fcc Au, tetragonal In and α-Ga.", "Our list of phases has no other structure of this formula, so none was compared."], "values": {"formation_energy_eV_per_atom": -0.644, "energy_above_hull_meV_per_atom": 29, "cohesive_energy_eV_per_atom": 3.93, "band_gap_eV": 0.0, "states_at_fermi_level_per_eV_per_atom": 0.43, "unenhanced_sommerfeld_coefficient_mJ_per_K2_per_mol_of_atoms": 1.02, "density_g_per_cm3": 10.52, "volume_Å3_per_atom": 20.35, "magnetic_order": "none", "formation_energy_with_spin_orbit_eV_per_atom": -0.67, "band_gap_with_spin_orbit_eV": 0.0, "states_at_fermi_level_with_spin_orbit_per_eV_per_atom": 0.42, "dimensions_of_bonding": 3, "is_polar": false, "nearest_neighbours_Å": {"Au–Ga": 2.45, "Au–In": 2.71, "Y–Ga": 3.25}, "neighbours": {"Y": "6 Ga (4 at 3.25 and 2 at 3.63 Å), 8 Au (4 at 3.28 and 4 at 3.39 Å) and 2 In at 3.63 Å", "Au1 and Au2": "4 Ga at 2.58 Å, 4 Au at 3.03 Å and 4 Y at 3.39 Å [distorted cuboctahedron]", "Au3": "3 Ga (1 at 2.45 and 2 at 2.71 Å), 2 In at 2.71 Å and 4 Y at 3.28 Å", "In": "4 Au at 2.71 Å, 4 Ga at 3.03 Å and 4 Y at 3.63 Å [distorted cuboctahedron]", "Ga1": "4 Au at 2.71 Å, 4 In at 3.03 Å and 4 Y at 3.63 Å [distorted cuboctahedron]", "Ga2": "5 Au (1 at 2.45 and 4 at 2.58 Å) and 4 Y at 3.25 Å"}, "lowest_mixture_of_other_formulas": [{"formula": "YAu2Ga2", "space_group": "P4/nmm", "share_of_atoms": 0.618, "formation_energy_eV_per_atom": -0.667, "structure_is_from": "OQMD"}, {"formula": "YAuGa", "space_group": "Imm2", "share_of_atoms": 0.159, "formation_energy_eV_per_atom": -0.921, "structure_is_by_analogy": true}, {"formula": "AuIn2", "space_group": "Fm-3m", "share_of_atoms": 0.123, "formation_energy_eV_per_atom": -0.312, "structure_is_from": "the Materials Project"}, {"formula": "Y4Au10In3", "space_group": "Cmce", "share_of_atoms": 0.1, "formation_energy_eV_per_atom": -0.759, "structure_is_by_analogy": true}], "energy_above_that_mixture_meV_per_atom": 29}, "structure": {"cell": {"a": 4.279, "c": 11.112}, "sites": [["Y", "2g", 0, 0.5, 0.2361], ["Au", "1a", 0, 0, 0], ["Au", "1b", 0.5, 0.5, 0], ["Au", "2g", 0, 0.5, 0.6497], ["In", "1c", 0.5, 0.5, 0.5], ["Ga", "1d", 0, 0, 0.5], ["Ga", "2g", 0, 0.5, 0.8701]], "relaxed_in": "r²SCAN", "before_relaxation": {"source": "a calculated one from the Alexandria database", "space_group": "P-4m2", "cell": {"a": 4.323, "c": 11.197}, "sites": [["Y", "2g", 0, 0.5, 0.2344], ["Au", "1a", 0, 0, 0], ["Au", "1b", 0.5, 0.5, 0], ["Au", "2g", 0, 0.5, 0.6497], ["In", "1c", 0.5, 0.5, 0.5], ["Ga", "1d", 0, 0, 0.5], ["Ga", "2g", 0, 0.5, 0.8702]]}}, "notes_on_the_results": {"notes": ["No lower state came from starting with parallel or opposed spins."]}, "run_times": {"relaxation_and_ground_state": ["The learned potential PET-MAD, first guess at the structure, which DFT may not use (10 atoms): 15 s on 4 vCPUs (AMD EPYC).", "Our DFT code, r²SCAN single point, 8 runs (10 atoms): from 11 s (192 k-points, light settings) to 29 s (192 k-points, spin-polarised, light settings) on 4 vCPUs (AMD EPYC), summing to 2.6 min.", "Our DFT code, r²SCAN single point, 4 runs (20 atoms, spin-polarised, light settings): from 17 s (98 k-points) to 26 s (96 k-points) on 16 vCPUs (AMD EPYC), summing to 83 s.", "Our DFT code, r²SCAN relaxation, 2 runs (10 atoms): 12 s (196 k-points, 5 steps) and 23 s (432 k-points, 7 steps) on 16 vCPUs (AMD EPYC).", "Our DFT code, r²SCAN single point with band energies (10 atoms, 256 k-points, bands at 121 k-points): 13 s on 16 vCPUs (AMD EPYC).", "Our DFT code, r²SCAN single point with density of states (10 atoms, 147 k-points, 1,176-point k-mesh for the density of states): 14 s on 16 vCPUs (AMD EPYC).", "Our DFT code, r²SCAN+SOC single point with density of states (10 atoms, 147 k-points, 1,176-point k-mesh for the density of states): 32 s on 16 vCPUs (AMD EPYC).", "Together these used 59 vCPU-minutes."]}}